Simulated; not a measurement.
{"formula": "LaFeAs2", "space_group": "Pmma", "property": "magnetic moments under pressure", "method": {"name": "r²SCAN, from cells of slightly less and more volume with the shape and atoms relaxed, at 0 K", "program": "dft", "known_error": "In our tests of r²SCAN on three strongly magnetic metals, the net moment's fall with pressure was within 12% of the measured one in two of them, but three times too small in YFe₂, and in 29 crystals whose d ln m/d ln V was 1 or more, another meta-GGA found no magnetic order in half, and typically differed by a factor of two in the rest."}, "notes": ["The remaining notes are on the crystal's structure and ground state.", "r²SCAN puts the magnetic metals Cr, Fe and Co too low in energy beside many of their compounds, so one that has been made can seem unstable, most of all where that element is among its competing phases.", "r²SCAN can give a metal moments that are too large, or that the real one lacks, and can choose the wrong order."], "caution": "The crystal's structure or ground state is in some doubt; see the notes after the results.", "structure": {"cell": {"a": 5.614, "b": 5.675, "c": 10.624}, "sites": [["La", "2e", 0.25, 0, 0.2664], ["La", "2f", 0.25, 0.5, 0.7209], ["Fe", "4g", 0, 0.2749, 0], ["As", "2e", 0.25, 0, 0.8688], ["As", "2f", 0.25, 0.5, 0.1545], ["As", "4h", 0, 0.2282, 0.5]], "relaxed_in": "r²SCAN", "starting_structure": "a guess, made by putting other elements into a known structure and scaling its cell"}, "values": {"log_moment_slope_with_log_volume": 0.38, "hydrostatic_bulk_modulus_GPa": 84.0}, "ground_state": {"method": "r²SCAN", "program": "dft", "energy_above_hull_meV_per_atom": 40, "magnetic_order": "antiferromagnetic"}, "notes_on_the_results": {"notes": ["With 2% less and more volume (steps of 0.02 in ln V), and the shape and atoms relaxed, in the same magnetic order, the pressure changes by +1.76 and −1.61 GPa, which is a bulk modulus of 84.0 GPa. Each 1% of volume changes a by 0.32%, b by 0.40% and c by 0.28%.", "The integral of the spin density's size, which is 0.83 μB per atom, changes by −0.78% when squeezed and by +0.73% when stretched, so d ln m/d ln V is 0.38.", "The remaining notes are on the crystal's structure and ground state.", "The crystal's relaxation began in space group P4/nmm with 8 atoms in the primitive cell, and didn't keep that symmetry.", "Against the structure on which the magnetic orders were first compared, the lowest one's relaxation strains the crystal by up to 2.0% and shifts atoms by up to 0.18 Å."]}, "run_times": {"this_property": ["r²SCAN relaxation in a fixed cell, 8 runs (32 atoms, 160 k-points, spin-polarised): from 1.7 min to 3.7 min (both of those: 2 steps) on 16 vCPUs, summing to 21 min."]}}